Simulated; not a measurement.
{"formula": "ZnAs", "space_group": "Pbca", "property": "point defect", "of": {"defect": "S on As's site"}, "method": {"name": "HSE06 supercell at one k-point, with the atoms held where r²SCAN left them after a search in PBEsol, and corrected for its size", "program": "VASP 6.6.1, with our DFT code for the band gap and the permittivities, our DFT code for the step to the valence-band top, and pydefect 0.10.1 for the correction", "known_error": "Twenty donors' levels were 0.13 eV from measured ones on average, but the eight deeper than 0.1 eV were 0.3 off and the worst 1.2. Any check of this hybrid's levels against measurement, here or in the notes, used r²SCAN's step from the supercell's highest filled level to the valence-band top. None was repeated with the hybrid's own step, which is used here. That step is calculated in our DFT code, and is taken to be the same in VASP."}, "notes": ["Charges from +1 to −1 were calculated, in a supercell of 64 atoms whose images lie 11.4 Å apart. There, at one mean-value k-point, away from Γ, VASP relaxed eleven defect structures with PBEsol, and then, with r²SCAN, the best at each charge that the defect held. A relaxation stops, often at its first step in the second functional, once it is predicted to gain under 4 meV more in the first or 8 meV in the second, and that gain is counted. One that runs out of steps may have up to 50 meV left. The size correction (after Kumagai and Oba) uses a static permittivity of 21 to 25 by axis.", "Only the nearest neighbours are listed, so longer bonds may be left out."], "structure": {"cell": {"a": 5.676, "b": 7.24, "c": 7.563}, "sites": [["Zn", "8c", 0.0361, 0.1149, 0.1333], ["As", "8c", 0.1367, 0.5738, 0.8991]], "relaxed_in": "r²SCAN", "starting_structure": "a measured one from the Crystallography Open Database"}, "values": {"host_band_gap_eV": 0.9, "stable_charges": [1, -1], "transition_levels": [{"charges": "+1/-1", "above_valence_band_eV": 0.62, "below_conduction_band_eV": 0.28}]}, "ground_state": {"method": "r²SCAN", "program": "our DFT code", "energy_above_hull_meV_per_atom": 23, "magnetic_order": "none"}, "notes_on_the_results": {"notes": ["VASP then ran HSE06 on three of the defect's structures and on the perfect cell, with the atoms held. Those are the states that were stable in r²SCAN or might become so, and the hybrid hasn't tested any other charge. The valence-band top is the perfect cell's highest level, moved by HSE06's own step from its k-point to the true top, and the gap of 0.9 eV is HSE06's by our DFT code. The step from the perfect cell's highest filled level to the valence-band top is 0.58 eV, by two HSE06 runs in our DFT code on r²SCAN's structures: the perfect supercell at its one k-point, and the crystal's own cell on a k-mesh. Having only one k-point shifts that level, usually downwards through the exact exchange, and counting the step from it cancels that error.", "As the Fermi level rises through the gap, the defect's charge goes from +1 to −1. (+1/−1) lies 0.62 eV above the valence-band top and 0.28 eV below the conduction-band bottom. It takes more than one electron at once (negative U), and there the charge 0 lies 0.22 eV higher.", "Counting from the valence-band top, the study from r²SCAN's energies, in the same gap, has (+1/−1) at 0.57 eV.", "At a charge of +1, it has 1 As at 2.33 Å and 4 Zn at 2.46 to 2.78 Å, where As had 1 As at 2.43 Å and 4 Zn at 2.47 to 2.66 Å. At a charge of −1, it has 4 Zn at 2.34 to 2.61 Å, where As had 1 As at 2.43 Å and 4 Zn at 2.47 to 2.66 Å (of which 1 As is now 3.28 Å away), and lies 0.4 Å off the site.", "The remaining notes are on the crystal's structure and ground state.", "At its size, the gap in r²SCAN is typically 20 to 40% too narrow, by our tests, and can be under half the real one."]}, "run_times": {"this_property": ["Our DFT code, r²SCAN single point (16 atoms, 36 k-points): 6 s on 4 vCPUs (Intel Xeon 6975P-C).", "Our DFT code, HSE06 single point with band energies (16 atoms, 54 k-points, bands at 7 k-points): 4.7 min on 16 vCPUs (AMD EPYC).", "Our DFT code, r²SCAN single point with band energies (16 atoms, 64 k-points, bands at 4 k-points): 10 s on 4 vCPUs (Intel Xeon 6975P-C).", "Our DFT code, r²SCAN DFPT Γ-point phonons, permittivity and Born charges with their ground state (16 atoms, 72 k-points, 336-point k-mesh for the density and further k-points of its own for the field's response): 9 s on one H100 GPU.", "pydefect, finite-size charge corrections, 12 runs: 2 to 3 s each on 4 vCPUs (AMD EPYC), summing to 32 s.", "Our DFT code, HSE06 single point of the perfect supercell for the step to the valence-band top (64 atoms, 1 k-point): 13 s on 16 vCPUs (Intel Xeon).", "Our DFT code, HSE06 single point with band edges for the step to the valence-band top (16 atoms, 80 k-points): 18 s on 16 vCPUs (Intel Xeon).", "Its runs, timed or not, include those on the perfect crystal, and the semilocal search for the defect's structures."]}}